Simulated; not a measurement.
{"formula": "Ag3AuIn", "space_group": "Pnma", "property": "plasma frequency and Fermi velocity", "method": {"name": "r²SCAN", "program": "The DFT code and BoltzTraP2 26.3.1", "known_error": "In our tests on 28 metals, its plasma frequencies missed the measured ones by 13% in the median and were mostly too high, most of all in the magnets Fe and FeSn, at 1.7 and 2.6 times the measured."}, "notes": ["BoltzTraP2 interpolated the bands from 1815 irreducible k-points. The sums over the Fermi surface are at 300 K, without spin–orbit coupling. The plasma frequency is Drude's, unscreened. All electrons are taken to have one mean free path λ, which isn't calculated. Correlations that make electrons heavier are left out."], "structure": {"cell": {"a": 5.14, "b": 4.772, "c": 14.909}, "sites": [["Ag", "4c", 0.162, 0.25, 0.0957], ["Ag", "4c", 0.1709, 0.25, 0.5045], ["Ag", "4c", 0.1829, 0.25, 0.7], ["Au", "4c", 0.1759, 0.25, 0.9], ["In", "4c", 0.1598, 0.25, 0.3089]], "relaxed_in": "r²SCAN", "starting_structure": "a calculated one from the Alexandria database"}, "values": {"plasma_frequency_eV": 6.42, "rms_fermi_velocity_1e5_m_per_s": 9.75, "resistivity_times_mean_free_path_1e-16_ohm_m2": 12.2, "lowest_plasma_frequency_eV": 5.27, "highest_plasma_frequency_eV": 7.31, "resistivity_times_mean_free_path_along_best_axis_1e-16_ohm_m2": 9.83, "resistivity_times_mean_free_path_along_worst_axis_1e-16_ohm_m2": 17.7}, "ground_state": {"method": "r²SCAN", "program": "dft", "energy_above_hull_meV_per_atom": 44, "magnetic_order": "none"}, "notes_on_the_results": {"notes": ["The plasma frequency is 7.31 eV along b, 6.52 along a and 5.27 along c, with a root mean square of 6.42. On their own k-mesh, these sums have 0.30 states per eV and atom at the Fermi level.", "The resistivity times λ is 9.83 × 10⁻¹⁶ Ω m² along b, 11.4 along a and 17.7 along c, with a harmonic mean of 12.2."]}, "run_times": {"this_property": ["r²SCAN single point with band energies, 13 runs (20 atoms, 120 k-points): from 31 s (bands at 54 k-points) to 2.6 min (bands at 454 k-points) on 16 vCPUs, summing to 22 min.", "BoltzTraP2, band interpolation and Boltzmann transport, 5 runs (20 atoms, 11 bands): from 10 s (110 irreducible k-points) to 26 s (1,815 irreducible k-points) on 4 vCPUs (AMD EPYC), summing to 73 s.", "Together these used 5.9 vCPU-hours."]}}